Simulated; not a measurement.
{"series": "Core levels after adsorption of the methylchlorosilanes on bare Mo(110)", "what_changes": "the number of Cl", "about": "These values are gathered from the members' own records, and the series may have further members that aren't given here. A pair of members is compared in the methods that have both. The methods disagree on it if two put it in opposite orders, each by more than any stated margin, and it's otherwise too close to tell if one is within that margin. Signs are counted likewise. A percentage is null where the mean size is within the margin. Agreement between methods doesn't show that they're right.", "quantities": [{"quantity": "Si 2p3/2 binding energy from the Fermi level, in eV", "methods_and_checks": ["Plane-wave PAW DFT in VASP 6.6.1, as the difference of total energies with and without a core hole, corrected on a surface for the hole's periodic images. Each functional takes the same structure, which r²SCAN+rVV10 in our DFT code relaxed, mostly from a learned potential's proposal. Each element's binding energies are tied to one measured line, so the functionals' agreement on their size shows little, and it's their changes between members that test them. The runs have a frozen core, and on our test molecules r²SCAN's 2p shifts of Al, Si, P and S were on average 6 to 7% larger than all-electron PySCF's, by up to 0.6 eV, and some metals' were off by as large a share or more. A small shift whose initial- and final-state parts nearly cancel can be off by a larger one. A member with unlike atoms of an element gives the sort that its note names. Unless the quantity names an element, that atom can be of another element from one member to the next, as the one that binds comes first. Outside metals each face has its own zero, its vacuum level, so a change of binding energy between faces includes that of their potentials, and spectra wouldn't show it as it stands. Members can differ in their site and coverage, and their own records have the known errors."], "members": [{"member": "SiMe3Cl", "note": "2p3/2 of Si in SiMe3Cl, bonded to 3 C and Cl; its sort is unchecked against measurements", "r²SCAN": 101.57, "RPBE": 101.45, "PBEsol": 101.4}, {"member": "SiMeCl3", "note": "2p3/2 of Si in SiMeCl3, bonded to C and 3 Cl; its sort is unchecked against measurements", "r²SCAN": 103.04, "RPBE": 102.79, "PBEsol": 102.75}, {"member": "SiCl4", "note": "2p3/2 of Si in SiCl4, bonded to 4 Cl; its sort is unchecked against measurements", "r²SCAN": 103.28, "RPBE": 102.98, "PBEsol": 102.98}], "agreement": {"margin": 0.1, "all methods": {"on_each_member's_sign": {"agree": 3, "disagree": 0}, "on_each_pair's_order": {"agree": 3, "disagree": 0}}, "RPBE against r²SCAN": {"on_each_member's_sign": {"agree": 3, "disagree": 0}, "on_each_pair's_order": {"agree": 3, "disagree": 0}, "mean_difference": -0.223, "mean_absolute_difference_as_percent_of_the_mean_size": 0.2, "mean_absolute_difference_in_changes_between_members_as_percent_of_their_mean_size": 10.5}, "PBEsol against r²SCAN": {"on_each_member's_sign": {"agree": 3, "disagree": 0}, "on_each_pair's_order": {"agree": 3, "disagree": 0}, "mean_difference": -0.253, "mean_absolute_difference_as_percent_of_the_mean_size": 0.2, "mean_absolute_difference_in_changes_between_members_as_percent_of_their_mean_size": 7.6}}}, {"quantity": "shift of the named atom's line from the free molecule's, in eV", "methods_and_checks": ["Plane-wave PAW DFT in VASP 6.6.1, as the difference of total energies with and without a core hole, corrected on a surface for the hole's periodic images. Each functional takes the same structure, which r²SCAN+rVV10 in our DFT code relaxed, mostly from a learned potential's proposal. Each element's binding energies are tied to one measured line, so the functionals' agreement on their size shows little, and it's their changes between members that test them. The runs have a frozen core, and on our test molecules r²SCAN's 2p shifts of Al, Si, P and S were on average 6 to 7% larger than all-electron PySCF's, by up to 0.6 eV, and some metals' were off by as large a share or more. A small shift whose initial- and final-state parts nearly cancel can be off by a larger one. A member with unlike atoms of an element gives the sort that its note names. Unless the quantity names an element, that atom can be of another element from one member to the next, as the one that binds comes first. Outside metals each face has its own zero, its vacuum level, so a change of binding energy between faces includes that of their potentials, and spectra wouldn't show it as it stands. Members can differ in their site and coverage, and their own records have the known errors."], "members": [{"member": "SiMe3Cl", "note": "2p3/2 of Si in SiMe3Cl, bonded to 3 C and Cl; counted from free SiMe3Cl's Si bonded to 3 C and Cl; its sort is unchecked against measurements", "r²SCAN": -0.71, "RPBE": -0.91, "PBEsol": -0.76}, {"member": "SiMeCl3", "note": "2p3/2 of Si in SiMeCl3, bonded to C and 3 Cl; counted from free SiMeCl3's Si bonded to C and 3 Cl; its sort is unchecked against measurements", "r²SCAN": -1.48, "RPBE": -1.7, "PBEsol": -1.52}, {"member": "SiCl4", "note": "2p3/2 of Si in SiCl4, bonded to 4 Cl; counted from free SiCl4's Si bonded to 4 Cl; its sort is unchecked against measurements", "r²SCAN": -2.29, "RPBE": -2.49, "PBEsol": -2.26}], "agreement": {"margin": 0.1, "all methods": {"on_each_member's_sign": {"agree": 3, "disagree": 0}, "on_each_pair's_order": {"agree": 3, "disagree": 0}}, "RPBE against r²SCAN": {"on_each_member's_sign": {"agree": 3, "disagree": 0}, "on_each_pair's_order": {"agree": 3, "disagree": 0}, "mean_difference": -0.207, "mean_absolute_difference_as_percent_of_the_mean_size": 13.8, "mean_absolute_difference_in_changes_between_members_as_percent_of_their_mean_size": 1.3}, "PBEsol against r²SCAN": {"on_each_member's_sign": {"agree": 3, "disagree": 0}, "on_each_pair's_order": {"agree": 3, "disagree": 0}, "mean_difference": -0.02, "mean_absolute_difference_as_percent_of_the_mean_size": 2.7, "mean_absolute_difference_in_changes_between_members_as_percent_of_their_mean_size": 5.1}}}, {"quantity": "Cl 2p3/2 binding energy from the Fermi level, in eV", "methods_and_checks": ["Plane-wave PAW DFT in VASP 6.6.1, as the difference of total energies with and without a core hole, corrected on a surface for the hole's periodic images. Each functional takes the same structure, which r²SCAN+rVV10 in our DFT code relaxed, mostly from a learned potential's proposal. Each element's binding energies are tied to one measured line, so the functionals' agreement on their size shows little, and it's their changes between members that test them. The runs have a frozen core, and on our test molecules r²SCAN's 2p shifts of Al, Si, P and S were on average 6 to 7% larger than all-electron PySCF's, by up to 0.6 eV, and some metals' were off by as large a share or more. A small shift whose initial- and final-state parts nearly cancel can be off by a larger one. A member with unlike atoms of an element gives the sort that its note names. Unless the quantity names an element, that atom can be of another element from one member to the next, as the one that binds comes first. Outside metals each face has its own zero, its vacuum level, so a change of binding energy between faces includes that of their potentials, and spectra wouldn't show it as it stands. Members can differ in their site and coverage, and their own records have the known errors."], "members": [{"member": "SiMe3Cl", "note": "2p3/2 of Cl in SiMe3Cl, bonded to Si, and to Mo of the surface; its sort is unchecked against measurements", "r²SCAN": 200.1, "RPBE": 200.06, "PBEsol": 200.0}, {"member": "SiMeCl3", "note": "2p3/2 of Cl in SiMeCl3, bonded to Si, and to Mo of the surface; its sort is unchecked against measurements", "r²SCAN": 200.68, "RPBE": 200.57, "PBEsol": 200.52}, {"member": "SiCl4", "note": "2p3/2 of Cl in SiCl4, bonded to Si, and to Mo of the surface; its sort is unchecked against measurements", "r²SCAN": 200.88, "RPBE": 200.71, "PBEsol": 200.69}], "agreement": {"margin": 0.1, "all methods": {"on_each_member's_sign": {"agree": 3, "disagree": 0}, "on_each_pair's_order": {"agree": 3, "disagree": 0}}, "RPBE against r²SCAN": {"on_each_member's_sign": {"agree": 3, "disagree": 0}, "on_each_pair's_order": {"agree": 3, "disagree": 0}, "mean_difference": -0.107, "mean_absolute_difference_as_percent_of_the_mean_size": 0.1, "mean_absolute_difference_in_changes_between_members_as_percent_of_their_mean_size": 16.7}, "PBEsol against r²SCAN": {"on_each_member's_sign": {"agree": 3, "disagree": 0}, "on_each_pair's_order": {"agree": 3, "disagree": 0}, "mean_difference": -0.15, "mean_absolute_difference_as_percent_of_the_mean_size": 0.1, "mean_absolute_difference_in_changes_between_members_as_percent_of_their_mean_size": 11.5}}}, {"quantity": "C 1s binding energy from the Fermi level, in eV", "methods_and_checks": ["Plane-wave PAW DFT in VASP 6.6.1, as the difference of total energies with and without a core hole, corrected on a surface for the hole's periodic images. Each functional takes the same structure, which r²SCAN+rVV10 in our DFT code relaxed, mostly from a learned potential's proposal. Each element's binding energies are tied to one measured line, so the functionals' agreement on their size shows little, and it's their changes between members that test them. The runs have a frozen core, and on our test molecules r²SCAN's 2p shifts of Al, Si, P and S were on average 6 to 7% larger than all-electron PySCF's, by up to 0.6 eV, and some metals' were off by as large a share or more. A small shift whose initial- and final-state parts nearly cancel can be off by a larger one. A member with unlike atoms of an element gives the sort that its note names. Unless the quantity names an element, that atom can be of another element from one member to the next, as the one that binds comes first. Outside metals each face has its own zero, its vacuum level, so a change of binding energy between faces includes that of their potentials, and spectra wouldn't show it as it stands. Members can differ in their site and coverage, and their own records have the known errors."], "members": [{"member": "SiMe3Cl", "note": "1s of C in SiMe3Cl, bonded to 3 H and Si; its sort is unchecked against measurements", "r²SCAN": 284.46, "RPBE": 284.47, "PBEsol": 284.4}, {"member": "SiMeCl3", "note": "1s of C in SiMeCl3, bonded to 3 H and Si; its sort is unchecked against measurements", "r²SCAN": 285.03, "RPBE": 284.99, "PBEsol": 284.92}], "agreement": {"margin": 0.1, "all methods": {"on_each_member's_sign": {"agree": 2, "disagree": 0}, "on_each_pair's_order": {"agree": 1, "disagree": 0}}, "RPBE against r²SCAN": {"on_each_member's_sign": {"agree": 2, "disagree": 0}, "on_each_pair's_order": {"agree": 1, "disagree": 0}, "mean_difference": -0.015, "mean_absolute_difference_as_percent_of_the_mean_size": 0.0, "mean_absolute_difference_in_changes_between_members_as_percent_of_their_mean_size": 8.8}, "PBEsol against r²SCAN": {"on_each_member's_sign": {"agree": 2, "disagree": 0}, "on_each_pair's_order": {"agree": 1, "disagree": 0}, "mean_difference": -0.085, "mean_absolute_difference_as_percent_of_the_mean_size": 0.0, "mean_absolute_difference_in_changes_between_members_as_percent_of_their_mean_size": 8.8}}}, {"quantity": "shift from the substrate's own line, of a surface atom that the species has changed, in eV", "methods_and_checks": ["Plane-wave PAW DFT in VASP 6.6.1, as the difference of total energies with and without a core hole, corrected on a surface for the hole's periodic images. Each functional takes the same structure, which r²SCAN+rVV10 in our DFT code relaxed, mostly from a learned potential's proposal. Each element's binding energies are tied to one measured line, so the functionals' agreement on their size shows little, and it's their changes between members that test them. The runs have a frozen core, and on our test molecules r²SCAN's 2p shifts of Al, Si, P and S were on average 6 to 7% larger than all-electron PySCF's, by up to 0.6 eV, and some metals' were off by as large a share or more. A small shift whose initial- and final-state parts nearly cancel can be off by a larger one. A member with unlike atoms of an element gives the sort that its note names. Unless the quantity names an element, that atom can be of another element from one member to the next, as the one that binds comes first. Outside metals each face has its own zero, its vacuum level, so a change of binding energy between faces includes that of their potentials, and spectra wouldn't show it as it stands. Members can differ in their site and coverage, and their own records have the known errors."], "members": [{"member": "SiMe3Cl", "note": "3d5/2 of surface Mo bonded to 10 Mo, and to Cl of the species; its sort is unchecked against measurements", "r²SCAN": -0.12, "RPBE": -0.15, "PBEsol": -0.13}, {"member": "SiMeCl3", "note": "3d5/2 of surface Mo bonded to 10 Mo, and to Cl of the species; its sort is unchecked against measurements", "r²SCAN": -0.16, "RPBE": -0.18, "PBEsol": -0.16}, {"member": "SiCl4", "note": "3d5/2 of surface Mo bonded to 10 Mo, and to Cl of the species; its sort is unchecked against measurements", "r²SCAN": -0.17, "RPBE": -0.18, "PBEsol": -0.17}], "agreement": {"margin": 0.1, "all methods": {"on_each_member's_sign": {"agree": 3, "disagree": 0}, "on_each_pair's_order": {"agree": 0, "disagree": 0, "too_close_to_tell": 3}}, "RPBE against r²SCAN": {"on_each_member's_sign": {"agree": 3, "disagree": 0}, "on_each_pair's_order": {"agree": 0, "disagree": 0, "too_close_to_tell": 3}, "mean_difference": -0.02, "mean_absolute_difference_as_percent_of_the_mean_size": 13.3, "mean_absolute_difference_in_changes_between_members_as_percent_of_their_mean_size": null}, "PBEsol against r²SCAN": {"on_each_member's_sign": {"agree": 3, "disagree": 0}, "on_each_pair's_order": {"agree": 0, "disagree": 0, "too_close_to_tell": 3}, "mean_difference": -0.00333, "mean_absolute_difference_as_percent_of_the_mean_size": 2.2, "mean_absolute_difference_in_changes_between_members_as_percent_of_their_mean_size": null}}}]}